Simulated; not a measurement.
{"formula": "CeBr2", "space_group": "R3m", "property": "refractive index and optical absorption", "method": {"name": "r²SCAN+rVV10 by independent particles, moved to HSE06's gap, without excitons, local fields, phonons or spin–orbit coupling", "program": "dft", "known_error": "We have no test on magnets, and in our tests on 54 other crystals with direct gaps over 1.2 eV, it missed the refractive index measured below the gap by 3% on average."}, "notes": ["Spin–orbit coupling, which is left out, splits a partly filled f shell, and may change the gap and this spectrum markedly.", "The onsets share the error of HSE06's gap. We have no test on such magnets, and in our tests on 44 magnetic insulators of 3d metals HSE06 missed the measured gap by 0.7 eV on average.", "Coordinates of k are in the reciprocal axes of the conventional cell.", "The remaining notes are on the crystal's structure and ground state.", "r²SCAN leaves the 4f electron of trivalent Ce at the Fermi level, which can make an insulator a metal. A partly filled 4f shell has several states in r²SCAN, and a calculation can end in one that is up to 0.1 eV per atom above the lowest.", "Beside the open 4f shell of trivalent Ce, Eu or Yb, the gap in r²SCAN+rVV10 usually opens at the 4f levels, and was 4 to 8 times too narrow in our tests on five oxides.", "r²SCAN+rVV10 can choose the wrong magnetic order, or give one to a crystal that really has none."], "caution": "The crystal's structure or ground state is in some doubt; see the notes after the results.", "structure": {"cell": {"a": 4.047, "c": 20.812}, "sites": [["Ce", "3a", 0, 0, 0], ["Br", "3a", 0, 0, 0.2414], ["Br", "3a", 0, 0, 0.4253]], "relaxed_in": "r²SCAN+rVV10", "starting_structure": "a calculated one from the Open Quantum Materials Database"}, "values": {"refractive_index_at_long_wavelengths": 2.35, "electronic_permittivity": 5.56, "refractive_index_at_589_nm": 2.28, "refractive_index_at_589_nm_by_polarisation": {"across c": 2.37, "along c": 2.04}, "birefringence_at_long_wavelengths": 0.531, "birefringence_at_589_nm": 0.482, "abbe_number": null, "onset_of_direct_absorption_at_1_per_μm_eV": 1.5, "onset_above_band_gap_eV": 0.45, "onset_of_direct_absorption_at_10_per_μm_eV": 1.72, "direct_absorption_at_589_nm_per_μm": 21, "efficiency_of_an_ideal_solar_cell_0.5_μm_thick_by_direct_absorption_percent": 19.9}, "ground_state": {"method": "r²SCAN+rVV10", "program": "dft", "energy_above_hull_meV_per_atom": 5, "magnetic_order": "ferromagnetic", "kind_of_order_is_decided_in_this_method": false}, "notes_on_the_results": {"notes": ["Every transition is moved up by 1.01 eV, which makes the least direct gap 1.50 eV, as in HSE06. The band gap in HSE06 is 1.05 eV, and without a phonon or the flip of a spin nothing is absorbed between the two.", "The transition across r²SCAN+rVV10's least direct gap, at a point near k = (0.29, 0.29, 1.35), is weak: its Kane energy 2|p|²/m is 0.04 eV, as a mean over polarisations (0.07 across c and 0.00 along c). The first transition at that point whose mean Kane energy is 1 eV or more lies 2.18 eV higher.", "Some polarisation reaches 1 per μm at 1.50 eV, and at 1.81 eV all of them do, a spread of 0.30 eV. By axis, it is first reached at 1.50 eV across c and 1.80 eV along c.", "Up to 9 eV, the mean ε₂, smoothed by 0.1 eV, has peaks of 5.1 at 1.9 eV, 3.6 at 3.9 eV and 8.8 at 8.8 eV.", "Light of 589 nm lies above the direct gap, so the index there is the real part of a complex one, which we haven't tested and which can change fast with the wavelength. The mean index doesn't rise from 656 nm to 486, where it is 2.60 and 1.90, so it has no Abbe number.", "The mean indices, the absorption, its onsets and the efficiency are from n and k averaged over the three principal polarisations, whose permittivities are the eigenvalues of the complex tensor. The electronic permittivity is the mean of those eigenvalues in the static limit, and so needn't be the mean index squared. At 589 nm the three polarisations have indices of 2.04, 2.29 and 2.52, and coefficients 4πk/λ of 2.1, 19 and 44 per μm. The calculated state has less symmetry than the space group, so the principal polarisations aren't those that the space group singles out, and this spectrum is that of one domain. A figure across c is from ε averaged over that plane. The onsets that are given for single polarisations are for linear ones, which needn't be these. Where the polarisations differ much, a real film or powder can be far from their mean, depending on its grains' size and orientation.", "Sunlight (AM1.5G) offers 45.4 mA/cm² above the band gap of 1.05 eV, of which a film 500 nm thick on a mirror, with no reflection at its front, absorbs 28.8 by direct transitions. With only the radiative loss of a perfect absorber with that gap, a film's efficiency would be 19.9%. That is as uncertain as the absorption near the edge.", "The shift exceeds the gap that it corrects, so the strength of the absorption near the edge is uncertain. Where that absorption is strong, the index is uncertain too, even at long wavelengths. A first run for the spectrum, which isn't listed, settled in another electronic state. It was repeated from the ground state's saved density, and its time includes finding that density again. That density is from an SCF without the optical output, with a smearing of 0.05 eV, starting moments of up to 1.37 μB (the ground state's reach 1.37) and the setting mixing: {negative_modes: turned}. The listed iterations are the optical run's alone. In a magnet one shift for all transitions is crude, and those within an ion's own shell, which colour many such crystals, are missing. Its magnetic order, with its orbitals, has less symmetry than the given structure, and so adds to any difference between polarisations. Domains, or warmth, would average that part out. Local fields would lower the index and the absorption most for light polarised perpendicular to its layers. In our tests on four layered semiconductors, that index less the one within the layers was 0.2 to 0.6 too high, so a large birefringence may be half the real one, and a small one many times too small or of the wrong sign. r²SCAN+rVV10 misplaces the f levels of Ce, so the transitions from or to them are unreliable.", "The order of its orbitals, or a slight distortion, splits polarisations that the given structure makes alike, so the spread of the onsets is unsure, and the birefringence may owe something to that order.", "The remaining notes are on the crystal's structure and ground state.", "The magnetic order is undecided, since the lowest states are too close to rank with confidence.", "A distortion to a lower symmetry strains the crystal by up to 0.7%, which is averaged out in the structure that is given."]}, "run_times": {"this_property": ["HSE06 single point with band energies (3 atoms, 75 k-points, bands at 7 k-points, spin-polarised): 54 s on 16 vCPUs (Intel Xeon).", "r²SCAN+rVV10 single point with independent-particle optics (3 atoms, 405 k-points, 30 empty bands, k·p interpolation between the k-points, spin-polarised): 3.5 min on 16 vCPUs (Intel Xeon).", "r²SCAN+rVV10 single point with independent-particle optics (3 atoms, 405 k-points, 1 k-point for the optics, 17 empty bands, spin-polarised): 4.0 min on 4 vCPUs (Intel Xeon).", "Together these used 87 vCPU-minutes."]}}